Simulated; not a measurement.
{"formula": "GeO", "space_group": "P2_12_12_1", "property": "band gap", "method": {"name": "HSE06, without phonons or spin–orbit coupling, but for the values that name the coupling", "program": "dft", "known_error": "In our tests on 31 oxides and halides of Zn, Cd, Ga, In, Ge, Sn or Sb, HSE06's gap was nearly always narrower than the measured one, by 0.55 eV on average."}, "notes": ["HSE06's band edges were sought on its k-mesh, at points where the ground state's bands lie at or near their edges, and where its own levels pointed to a narrower gap. So a place that symmetry doesn't fix is usually taken from those bands, and is only rough.", "Coordinates of k are in the reciprocal axes of the conventional cell."], "caution": "The crystal's structure or ground state is in some doubt; see the notes after the results.", "values": {"band_gap_eV": 1.64, "gap_type": "indirect, but nearly direct", "valence_top_at": "near k = (0, 0.07, 0)", "conduction_bottom_at": "Γ", "least_direct_gap_eV": 1.66, "least_direct_gap_at": "Γ", "band_gap_with_spin_orbit_eV": 1.64}, "structure": {"cell": {"a": 4.622, "b": 5.033, "c": 10.605}, "sites": [["Ge", "4a", 0.1152, 0.0017, 0.4859], ["Ge", "4a", 0.2163, 0.7164, 0.7533], ["O", "4a", 0.013, 0.5307, 0.1889], ["O", "4a", 0.2127, 0.6589, 0.9364]], "relaxed_in": "r²SCAN", "starting_structure": "a calculated one from the Alexandria database"}, "ground_state": {"method": "r²SCAN", "program": "dft", "energy_above_hull_meV_per_atom": 190, "band_gap_eV": 1.2, "magnetic_order": "none"}, "notes_on_the_results": {"notes": ["At their nearest, the two edges' k-points lie 0.08 Å⁻¹ apart.", "Spin–orbit coupling doesn't change the gap in r²SCAN on this structure, and so is taken not to change HSE06's.", "The remaining notes are on the crystal's structure and ground state.", "Another structure of this formula, one built by analogy with a form of PbO, in space group Pca2_1, whose strongest bonds, judged by their lengths, form layers, lies 47 meV per atom below the crystal."]}, "run_times": {"this_property": ["HSE06 single point with band energies (16 atoms, 64 k-points, bands at 1 k-point): 51 s on 16 vCPUs (AMD EPYC).", "r²SCAN+SOC single point with band energies (16 atoms, 48 k-points, with a search for the band edges over many further k-points): 72 s on 16 vCPUs (AMD EPYC).", "Together these used 33 vCPU-minutes.", "Of these, the runs added for a study of the band edges with spin–orbit coupling (methods run: r²SCAN+SOC) used 19 vCPU-minutes.", "A calculation may also rest on runs that weren't added for it."]}}